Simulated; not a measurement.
{"step": "B2* → 2 B*", "face": "MnP-type RhSi(011)", "about": "Part of a survey of atoms and small clusters of C, B, Si and P, some with N or O, which a precursor or co-reactant might leave in the thermal atomic layer deposition of RhSi on itself. The slab was cut from the crystal at rev-vdW-DF2's lattice (a = 5.570, b = 3.107, c = 6.393 Å), and is 7.0 Å thick, with its lowest 50% of atoms held and Si outermost. In rev-vdW-DF2 it had the lowest surface energy of 38 endings of 9 low-index faces that aren't polar, each in its smallest cell, at chemical potentials midway between those of the film's equilibria with its two neighbouring solids. In rev-vdW-DF2's tests of this slab with Cl, CO and an adatom, a finer k-mesh than the energies' moved an energy of adsorption by up to 0.02 eV (1.2%), and more held layers by 0.05 eV (3.8%), where the percentages are of those energies' mean size. The film is taken to be this form of the crystal, though it may grow in another, or be amorphous.", "method": "Plane-wave PAW DFT in our DFT code. rev-vdW-DF2 made the structures and vibrations, from starts that learned potentials proposed, and r²SCAN+rVV10, optB88-vdW and RPBE are single points on those structures. optB88-vdW is close kin to rev-vdW-DF2, so their agreement shows little, and RPBE has no dispersion, so it binds large fragments too weakly. A star marks what is adsorbed. Each fragment is alone in its cell on a clean face, where a film that grows is crowded and rough. Energies are electronic, with no zero-point energy unless they say so. The slab is Rh48Si48, with its lowest 48 atoms held, in a cell of 1.58 nm² by 20 Å, with a dipole correction. Its k-mesh is 2×2 shifted for structures and 2×2 shifted for energies, which are extrapolated from a Gaussian smearing of 0.2 eV. Each energy had a search for lower electronic states. rev-vdW-DF2's also tested for a magnet, and the other methods have spin only where it found one. Wavenumbers are with the slab held still, so by the reduced mass the stretch of a bond to one of its atoms is too low, by up to about half where that atom is much the lighter. Reactants and products are each at their lowest found, and apart, from runs that aren't among those timed here. Atoms count as bonded within 1.22 times the sum of their covalent radii plus 0.1 Å, and hollows of different stacking aren't told apart.", "search": "The learned potential PET-MAD began 18 scans and 40 guesses with the bonds half made, and refined the lowest, which it also tried at 24 other places. Another learned potential climbed from 32 copies of the lowest tops. DFT tried 3 of the lowest paths, and a lower one may exist. Moves between sites and conformers are taken to be faster than the step. One calculator jumped between all these structures, which is the likely cause of any warning on its trajectory's energy.", "known_errors": ["Against 15 barriers of small molecules on Ru, Rh, Ir and NiAl, derived from measurements (three are those of functionals that match molecular beams, one of them RPBE), the mean absolute error was 0.41 eV (46% of the mean size) in rev-vdW-DF2, 0.50 (55%) in r²SCAN+rVV10, 0.35 (39%) in optB88-vdW and 0.16 (18%) in RPBE. On average rev-vdW-DF2 put the 7 from the gas 0.56 eV (77%) too low, the 5 splittings on the surface 0.29 eV (31%) too low and the 3 recombinations 0.28 eV (22%) too high. In rev-vdW-DF2, 29 differences between them of over 0.2 eV (0.87 on average) were 58% off, and 86% had the right sign. So rev-vdW-DF2 missed our pass mark (0.2 eV and 25%, with differences under 50% off and 85% right in sign). RPBE met it. Trends between faces are barely tested. No measured case had a halogen, a precursor or a large ligand, or was on Mo or a silicide.", "No measured case had B, Si, P, a bare cluster or a C–C scission, and the error in an energy of formation grows with each atom.", "A random 162 steps were searched again on PET-MAD alone, about three times as hard and from another seed. In rev-vdW-DF2 its top was over 0.1 eV lower (about 14% of a typical barrier) in 24, and that much higher in 11. Only 10 of the lower ones were converged saddles that lead to the products, and those were at most 0.5 eV lower.", "As a test of the program alone, VASP made r²SCAN+rVV10 single points on the same structures for 1099 steps of smaller fragments without spin. Its barriers differed from our DFT code's by a mean 0.004 eV (0.6% of their mean size), and by at most 0.03."], "outcome": "The top is a saddle that was converged on DFT's forces, with a negative curvature along its mode. DFT relaxations from its two sides gave the structures before and after it. Those could stop at 0.05 eV/Å, so either may be a shelf and no true minimum.", "top_above_the_reactants_eV": {"r²SCAN+rVV10": 1.29, "optB88-vdW": 1.31}, "reaction_energy_eV": {"rev-vdW-DF2": 0.86, "r²SCAN+rVV10": 0.7, "optB88-vdW": 0.84, "RPBE": 0.81, "range": "0.16 eV, 20% of their mean size (0.16 eV without RPBE)", "signs": "agree"}, "rates": {"about": "By transition-state theory, at kT/h over the highest in free energy of the top and the two sides, with no tunnelling, diffusion or count of equivalent paths. Where two fragments meet, a constant is per site, and is to be multiplied by both coverages. The adsorbate's atoms vibrate harmonically on a rigid slab, with imaginary modes and those under 50 cm⁻¹ raised to that, which understates the entropy of what is loosely bound.", "°C": [200, 300, 400], "forward": {"rev-vdW-DF2_zero_point_change_to_the_top_eV": -0.03, "rev-vdW-DF2_prefactor_over_the_top_at_300_°C_per_s": "7.9e+12", "log10_rate_constant_per_s": {"rev-vdW-DF2": [-0.6, 1.8, 3.4], "r²SCAN+rVV10": [-0.5, 1.9, 3.6], "optB88-vdW": [-0.7, 1.7, 3.4], "RPBE": [-0.6, 1.8, 3.5], "range": [0.2, 0.2, 0.2], "range_without_RPBE": [0.2, 0.2, 0.2]}}, "backward": {"rev-vdW-DF2_zero_point_change_to_the_top_eV": -0.04, "rev-vdW-DF2_prefactor_over_the_top_at_300_°C_per_s": "8.3e+12", "log10_rate_constant_per_s": {"rev-vdW-DF2": [8.6, 9.4, 9.9], "r²SCAN+rVV10": [7.0, 8.1, 8.8], "optB88-vdW": [8.3, 9.2, 9.8], "RPBE": [8.0, 8.9, 9.6], "range_without_RPBE": [1.6, 1.1]}}}, "in_rev-vdW-DF2": {"apart": {"B2*": "B to 2 Rh and 2 Si (×2)", "B*": "B to 2 Rh and 2 Si"}, "along_the_path": {"before": {"eV_against_the_top_on_the_structures_mesh": -0.77, "parting_B1–B2_Å": 1.66, "bonded": "B to 2 Rh and 2 Si; B to 2 Rh and 1 Si"}, "top": {"eV_against_the_top_on_the_structures_mesh": 0.0, "parting_B1–B2_Å": 2.61, "bonded": "B to 2 Rh and 2 Si (×2)"}, "after": {"eV_against_the_top_on_the_structures_mesh": -0.23, "parting_B1–B2_Å": 3.53, "bonded": "B to 2 Rh and 2 Si; B to 3 Rh and 2 Si"}}, "at_the_top": {"bonds_to_the_slab_Å": {"B1–Si(s)": [1.96, 1.97], "B1–Rh(s)": [2.16, 2.23], "B2–Rh(s)": [1.96, 2.05], "B2–Si(s)": [2.21, 2.52]}, "bader_charge_e": -0.95, "bader_charges_e": {"B1": -0.99, "B2": 0.04}, "work_function_eV": {"clean": 4.84, "with_it": 4.96}, "d_band_centre_of_the_bonded_atoms_when_clean_eV": -2.06, "largest_move_of_a_slab_atom_Å": 0.46, "wavenumbers_cm-1": "48 277 445 470 549 730", "structure_Å": "B1 0.00 0.00 0.93; B2 -0.96 2.37 0.41; Rh(s) -1.00 0.88 -0.86; Rh(s) 1.02 -1.00 -0.69; Si(s) 1.35 1.35 0.45; Si(s) -1.23 -1.40 0.34; Si(s) -1.62 3.27 -1.50; Rh(s) 0.54 3.51 -0.40"}}, "doubts": ["Some of these results are doubtful; see the notes after them."], "notes_on_the_results": {"doubts": ["On a rigid slab the saddle has no imaginary mode, so its lowest one is left out of the rates."]}, "run_times": ["a search for a fragment's poses with the learned potential PET-MAD (98 atoms): 236 s on 16 vCPUs (Intel Xeon).", "a search for a step's saddles with the learned potential PET-MAD (98 atoms): 679 s on 16 vCPUs (Intel Xeon).", "rev-vdW-DF2 search for a saddle and its ends in our DFT code, with the learned potential PET-MAD choosing the steps, 2 runs (98 atoms): 1,214 to 2,583 s each on 16 vCPUs (AMD EPYC, Intel Xeon).", "rev-vdW-DF2 relaxation of a slab in our DFT code (96 atoms): 34 s on 16 vCPUs (AMD EPYC).", "rev-vdW-DF2 single point on a slab in our DFT code, with a search for lower electronic states, 3 runs (96 to 98 atoms): 21 to 288 s each on 16 vCPUs (AMD EPYC).", "r²SCAN+rVV10 single point on a slab in our DFT code, with a search for lower electronic states, 2 runs (96 to 98 atoms): 116 to 213 s each on 16 vCPUs (AMD EPYC, Intel Xeon).", "optB88-vdW single point on a slab in our DFT code, with a search for lower electronic states, 2 runs (96 to 98 atoms): 25 to 31 s each on 16 vCPUs (AMD EPYC).", "RPBE single point on a slab in our DFT code, with a search for lower electronic states, 2 runs (96 to 98 atoms): 17 to 26 s each on 16 vCPUs (AMD EPYC).", "searches for saddles and their ends with a learned potential, and not DFT (98 atoms): 21 s on one shared H100.", "rev-vdW-DF2 force constants of an adsorbate by finite differences in our DFT code (98 atoms): 319 s on 16 vCPUs (Intel Xeon)."]}